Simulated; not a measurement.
{"formula": "AgGeSbO5", "space_group": "C2/c", "property": "phonon spectrum", "method": {"name": "harmonic phonons by finite displacements in r²SCAN", "program": "The DFT code for the forces and phonopy 4.13 for the interpolation, with our own scripts for the force constants and sums", "known_error": "In our tests of r²SCAN on insulators without moments, the highest optical frequency at Γ, without any longitudinal shift, was typically 1.3% from the measured one (91 crystals) and the entropy at 298 K 1.2% (62), with nine in ten within about 6 and 4%, but one soft polar mode was 30% too low."}, "notes": ["The force constants are from frozen waves at 6 distinct wavevectors, on a superlattice that is at least 11 Å across.", "The LO–TO splitting is from Born charges and ε∞ found by perturbation theory with r²SCAN.", "The sums over the modes are given whether or not the crystal survives to each temperature, and leave out anharmonicity and thermal expansion.", "An instability between the calculated wavevectors could be missed, as could a weak one to a uniform strain.", "The Debye temperature is that of a Debye spectrum with the same mean frequency, and can lie far from the usual one, which rests on the sound waves.", "The dispersion's lines are in the reciprocal axes of the conventional cell, and run from Γ up to the wave that doubles the primitive cell. A point with * is interpolated, which is least sure for the lowest branches, and can make a real mode imaginary. At ζ = 0 the longitudinal modes have their shift for that direction.", "Wavevectors q are in the reciprocal axes of the conventional cell. After ≡ comes the shortest equivalent one.", "The values leave out spin–orbit coupling.", "The remaining notes are on the crystal's structure and ground state.", "r²SCAN puts Cu's and Ag's filled d levels too high, so such a compound's gap is typically 0.8 to 1.5 eV too narrow, and can close."], "structure": {"cell": {"a": 6.84, "b": 8.999, "c": 7.301, "beta": 115.1}, "sites": [["Ag", "4e", 0, 0.3361, 0.25], ["Ge", "4e", 0, 0.6876, 0.25], ["Sb", "4a", 0, 0, 0], ["O", "4e", 0, 0.0754, 0.25], ["O", "8f", 0.1061, 0.2003, 0.6164], ["O", "8f", 0.1964, 0.4319, 0.9195]], "relaxed_in": "r²SCAN", "starting_structure": "a calculated one from the Alexandria database"}, "values": {"has_imaginary_modes": false, "highest_frequency_cm-1": 876, "optical_frequencies_at_gamma_cm-1": [40, 46, 66, 107, 110, 114, 133, 137, 152, 166, 178, 193, 208, 217, 238, 239, 247, 262, 267, 273, 290, 294, 295, 316, 351, 388, 397, 404, 421, 422, 447, 490, 491, 494, 496, 671, 716, 728, 728, 748, 754, 788, 841, 847, 864], "frequencies_at_zone_boundary_cm-1": {"q = (1/2, 1/2, 0)": [30, 41, 64, 82, 86, 100, 104, 113, 135, 138, 141, 153, 175, 185, 193, 194, 208, 225, 245, 247, 253, 254, 272, 284, 295, 327, 331, 339, 375, 386, 420, 433, 435, 455, 484, 485, 501, 535, 677, 721, 729, 751, 770, 783, 801, 841, 847, 872], "q = (1, 0, 0) ≡ (0, 1, 0)": [35, 38, 62, 96, 96, 102, 117, 123, 124, 138, 151, 162, 184, 198, 205, 208, 216, 220, 233, 239, 240, 246, 272, 278, 305, 307, 333, 363, 373, 400, 402, 412, 473, 474, 474, 484, 509, 517, 671, 725, 729, 758, 772, 787, 815, 840, 852, 857], "q = (1/2, 1/2, 1/2)": [40, 44, 70, 84, 91, 95, 106, 110, 117, 130, 152, 168, 180, 186, 193, 208, 219, 228, 236, 241, 249, 255, 287, 292, 305, 311, 317, 327, 373, 388, 423, 427, 442, 448, 478, 494, 499, 532, 702, 717, 726, 746, 751, 768, 817, 833, 858, 876], "q = (0, 0, 1/2)": [42, 42, 65, 65, 81, 81, 110, 110, 133, 133, 166, 166, 168, 168, 197, 197, 216, 216, 230, 230, 276, 276, 287, 287, 319, 319, 335, 335, 399, 399, 418, 418, 424, 424, 488, 488, 499, 499, 716, 716, 730, 730, 750, 750, 839, 839, 866, 866], "q = (1, 0, 1/2) ≡ (0, 1, 1/2)": [42, 42, 86, 86, 97, 97, 128, 128, 144, 144, 163, 163, 184, 184, 195, 195, 214, 214, 231, 231, 264, 264, 272, 272, 305, 305, 341, 341, 393, 393, 401, 401, 469, 469, 474, 474, 515, 515, 705, 705, 738, 738, 772, 772, 828, 828, 862, 862]}, "dispersion_cm-1": {"(ζ, 0, 0)": {"ζ = 0": [0, 0, 0, 40, 46, 66, 107, 110, 115, 133, 140, 152, 166, 178, 194, 208, 217, 238, 239, 258, 262, 269, 273, 294, 295, 316, 343, 351, 388, 403, 404, 421, 422, 447, 490, 494, 496, 526, 671, 716, 728, 732, 748, 780, 841, 847, 849, 864], "ζ = 1/2*": [31, 40, 68, 69, 82, 106, 116, 126, 130, 140, 148, 161, 165, 171, 198, 200, 205, 220, 239, 249, 253, 260, 265, 286, 289, 331, 332, 348, 374, 386, 414, 432, 440, 445, 485, 486, 511, 528, 677, 730, 738, 741, 760, 782, 813, 839, 846, 868], "ζ = 1": [35, 38, 62, 96, 96, 102, 117, 123, 124, 138, 151, 162, 184, 198, 205, 208, 216, 220, 233, 239, 240, 246, 272, 278, 305, 307, 333, 363, 373, 400, 402, 412, 473, 474, 474, 484, 509, 517, 671, 725, 729, 758, 772, 787, 815, 840, 852, 857]}, "(0, ζ, 0)": {"ζ = 0": [0, 0, 0, 40, 46, 66, 107, 110, 114, 134, 137, 152, 166, 178, 193, 208, 217, 239, 247, 256, 267, 268, 273, 290, 294, 305, 316, 367, 388, 397, 404, 421, 423, 490, 491, 493, 494, 504, 671, 716, 728, 728, 754, 788, 833, 846, 847, 864], "ζ = 1/2*": [28, 39, 47, 67, 83, 102, 108, 115, 117, 129, 145, 161, 168, 188, 192, 199, 214, 226, 239, 247, 256, 272, 279, 285, 300, 301, 326, 355, 386, 398, 406, 407, 450, 478, 489, 490, 505, 509, 671, 719, 729, 749, 756, 787, 825, 842, 852, 861], "ζ = 1": [35, 38, 62, 96, 96, 102, 117, 123, 124, 138, 151, 162, 184, 198, 205, 208, 216, 220, 233, 239, 240, 246, 272, 278, 305, 307, 333, 363, 373, 400, 402, 412, 473, 474, 474, 484, 509, 517, 671, 725, 729, 758, 772, 787, 815, 840, 852, 857]}, "(0, 0, ζ)": {"ζ = 0": [0, 0, 0, 40, 51, 66, 107, 110, 114, 133, 137, 152, 166, 178, 193, 208, 227, 238, 239, 261, 262, 270, 273, 294, 295, 316, 341, 351, 388, 404, 417, 421, 422, 447, 490, 491, 494, 496, 671, 716, 728, 737, 748, 787, 841, 847, 849, 864], "ζ = 1/4*": [27, 39, 47, 48, 81, 81, 93, 110, 123, 132, 146, 159, 168, 174, 193, 203, 218, 233, 236, 246, 269, 272, 278, 293, 308, 314, 335, 349, 392, 403, 417, 420, 420, 438, 489, 489, 497, 498, 688, 718, 725, 738, 748, 773, 840, 840, 859, 866], "ζ = 1/2": [42, 42, 65, 65, 81, 81, 110, 110, 133, 133, 166, 166, 168, 168, 197, 197, 216, 216, 230, 230, 276, 276, 287, 287, 319, 319, 335, 335, 399, 399, 418, 418, 424, 424, 488, 488, 499, 499, 716, 716, 730, 730, 750, 750, 839, 839, 866, 866]}}, "density_of_states": {"bin_width_cm-1": 50, "percent_of_modes": [4, 7, 10, 10, 10, 10, 7, 5, 6, 7, 3, 0, 0, 2, 7, 4, 5, 4]}, "mean_frequency_cm-1": 365, "mean_frequency_by_element_cm-1": {"Ag": 92, "Ge": 297, "Sb": 239, "O": 459}, "debye_temperature_of_the_mean_frequency_K": 701, "widest_gap_cm-1": 135, "branch_groups": [{"branches": 38, "range_cm-1": [0, 536], "kinetic_energy_percent": {"O": 55, "Ag": 16, "Sb": 15, "Ge": 14}}, {"branches": 6, "range_cm-1": [671, 788], "kinetic_energy_percent": {"O": 90}}, {"branches": 4, "range_cm-1": [801, 876], "kinetic_energy_percent": {"O": 94}}], "zero_point_energy_meV_per_atom": 67.9, "vibrational_free_energy_meV_per_atom": {"50 K": 68, "100 K": 65, "200 K": 54, "298 K": 36, "600 K": -57, "1000 K": -234}, "vibrational_entropy_J_per_K_mol_atoms": {"50 K": 2.2, "100 K": 6.4, "200 K": 14.7, "298 K": 21.5, "600 K": 36.3, "1000 K": 48.3}, "isochoric_heat_capacity_J_per_K_mol_atoms": {"50 K": 3.8, "100 K": 8.7, "200 K": 15.2, "298 K": 18.8, "600 K": 22.9, "1000 K": 24.1}, "isochoric_specific_heat_at_298_K_J_per_g_K": 0.393, "mean_on_site_force_constant_N_per_m": {"Ag": 73, "Ge": 547, "Sb": 567, "O": 253}, "rms_displacement_along_one_axis_at_298_K_Å": {"Ag": 0.137, "Ge": 0.066, "Sb": 0.061, "O": 0.092}, "rms_displacement_along_one_axis_at_0_K_Å": {"Ag": 0.048, "Ge": 0.034, "Sb": 0.029, "O": 0.058}, "rms_displacement_by_axis_at_298_K_Å": {"Ag": {"a": 0.13, "b": 0.079, "c": 0.204}, "Ge": {"a": 0.066, "b": 0.061, "c": 0.073}, "Sb": {"a": 0.064, "b": 0.062, "c": 0.058}, "O": {"a": 0.089, "b": 0.088, "c": 0.094}}}, "ground_state": {"method": "r²SCAN", "program": "dft", "energy_above_hull_meV_per_atom": 17, "magnetic_order": "none"}, "notes_on_the_results": {"notes": ["The optical frequencies at Γ are without the shift of the longitudinal modes, which takes none above the highest.", "The zone's boundary is listed only where a wave doubles the cell. The softest mode there has 82% of its kinetic energy on Ag, and moves the atoms mostly along c. Ag moves furthest."]}, "run_times": {"this_property": ["r²SCAN single point, 122 runs: from 14 s (16 atoms, 288 k-points) to 70 s (32 atoms, 144 k-points) on 16 vCPUs (AMD EPYC), summing to 94 min.", "r²SCAN DFPT permittivity and Born charges with their ground state (16 atoms, 120 k-points, further k-points of its own for the field's response): 89 s on 16 vCPUs (AMD EPYC).", "phonopy, phonon spectrum and thermal properties from given force constants (16 atoms): 4 s on 4 vCPUs (AMD EPYC).", "phonopy, phonon density of states from given force constants (16 atoms): 2 s on 4 vCPUs (AMD EPYC).", "phonopy, phonon dispersion from given force constants (16 atoms): 1 s on 4 vCPUs (AMD EPYC).", "Together these used 25 vCPU-hours."]}}